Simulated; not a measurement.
{"formula": "Tl2BeF4", "space_group": "Pnma", "property": "lattice thermal conductivity", "of": {"temperature_K": 300}, "method": {"name": "the phonons' Boltzmann equation with three-phonon, four-phonon and isotope scattering, and wave-like tunnelling between branches, on forces from r²SCAN", "program": "The DFT code, phono3py 4.13 and FourPhonon 1.3, with our own scripts for the force constants", "known_error": "In our tests near 300 K, some in PBEsol, crystals that were too anharmonic for this method or had imaginary modes came out at 0.3 to 4 times the measured value."}, "notes": ["An element's sites are numbered in the order in which the structure lists them.", "Wavevectors q are in the reciprocal axes of the conventional cell.", "The vibrations are calculated without spin–orbit coupling, which can shift them with such heavy atoms.", "The remaining notes are on the crystal's structure and ground state.", "Without spin–orbit coupling, the gap in r²SCAN of a halide of Tl or Pb is typically about 10% too narrow.", "With spin–orbit coupling a gap in r²SCAN is usually too narrow, so it needn't be nearer the real one than the gap without."], "caution": "Some of these results are doubtful; see the notes after them.", "structure": {"cell": {"a": 7.705, "b": 5.772, "c": 10.292}, "sites": [["Tl", "4c", 0.0154, 0.25, 0.1895], ["Tl", "4c", 0.3345, 0.25, 0.9085], ["Be", "4c", 0.2576, 0.25, 0.5794], ["F", "4c", 0.2009, 0.25, 0.4335], ["F", "4c", 0.4571, 0.25, 0.5927], ["F", "8d", 0.1789, 0.0295, 0.6429]], "relaxed_in": "r²SCAN", "starting_structure": "a measured one from the Crystallography Open Database"}, "values": {"conductivity_W_per_m_K": null}, "ground_state": {"method": "r²SCAN", "program": "dft", "energy_above_hull_meV_per_atom": 0, "magnetic_order": "none"}, "notes_on_the_results": {"notes": ["The conductivity isn't settled, since at 300 K the calculated widths of its phonons are on average 51.9% of their frequencies, counting none as over 100%, and we trust this perturbation theory only up to 8%. Without four-phonon scattering, whose calculated rates are unsure once they are so high, the mean width would be 21.3%. The fitted force constants give no imaginary phonon.", "The solution itself came to 0.45 W/(m K), as a mean over directions. That and the figures below may be far off, and count as no values. In our tests, crystals that were too anharmonic mostly came out at 0.4 to 0.9 times their measured conductivities, but CuI at 4 times. The force constants were fitted to the forces in 50 randomly displaced supercells, with Born charges found by perturbation theory with r²SCAN.", "By direction, the solution came to 0.46 W/(m K) along a, 0.49 along b and 0.40 along c.", "The heat capacity is 2.12 MJ/(m³ K). In displacements as large as classical thermal motion's, the cubic forces are 22% of the harmonic ones. The strongest bonds set that figure, which says little of a loosely held atom. Over all the modes, most of which carry little heat, the phonons' widths are on average 51.9% of their frequencies, and would be 21.3% without four-phonon scattering. Four-phonon collisions make 58% of the scattering of those that carry the heat.", "Half of the heat is carried by phonons below 145 cm⁻¹, and nine tenths below 369, in a spectrum that reaches 858 and whose widest gap runs from 546 to 761. Half is carried by free paths of over 0.46 nm, in modes that hold 5.1% of the heat capacity. Half is carried by phonons that are faster than 0.89 km/s, and half by those that live longer than 0.74 ps. These medians follow whichever modes still carry the heat, so more scattering can raise them.", "By frequency, in steps of 50 cm⁻¹ from zero, the shares of the heat are 35, 6, 11, 4, 10, 2, 1 and 28%, with 3% above 400. By branch, counted from the lowest at each wavevector, the first 6 carry 9, 11, 3, 1, 1 and 0%, and the other 78 together 74%.", "These are the 8 modes with the largest shares of the heat on this mesh of 175 wavevectors, each with its number of equivalent wavevectors, its frequency, speed and lifetime, and their joint share: branch 2 at q = (0, 0, 1/5), ×2, 8 cm⁻¹, 1.1 km/s, 7.1 ps, 2.0%; branch 2 at q = (0, 1/7, 0), ×2, 10 cm⁻¹, 1.2 km/s, 4.3 ps, 1.9%; branch 1 at q = (1/5, 0, 0), ×2, 10 cm⁻¹, 1.1 km/s, 4.6 ps, 1.9%; branch 2 at q = (1/5, 0, 0), ×2, 12 cm⁻¹, 1.2 km/s, 3.9 ps, 1.8%; branch 2 at q = (1/5, 0, 1/5), ×4, 13 cm⁻¹, 1.1 km/s, 2.4 ps, 1.4%; branch 1 at q = (0, 0, 1/5), ×2, 7 cm⁻¹, 1.0 km/s, 5.2 ps, 1.2%; branch 3 at q = (1/5, 0, 0), ×2, 21 cm⁻¹, 1.9 km/s, 0.99 ps, 1.2%; branch 1 at q = (0, 1/7, 1/5), ×4, 11 cm⁻¹, 0.98 km/s, 2.4 ps, 1.1%. The modes nearest Γ also stand for the longer waves that the mesh misses, so their shares, and those of the lowest frequencies, depend on the mesh. The four-phonon rates are sampled at random, so the lifetime and share of a mode that is scattered mostly that way can be far off.", "It would be 30% higher without four-phonon scattering, the same with one isotope of each element, and the same by relaxation times, which treat every collision as resisting the flow. Tunnelling between modes gives 85% of it, or 0.38 W/(m K), which is left out of the shares of the heat above. In grains of 100 nm, whose walls scatter every phonon, it is 0.45 W/(m K), or 100% as much. That includes 0.39 W/(m K) of tunnelling, which was calculated again with the walls' scattering added to the modes' widths. Of the heat in those grains, tunnelling aside, half is carried below 146 cm⁻¹ and nine tenths below 369, and the lowest three branches carry 23%. With tunnelling, the conductivity within such a grain is 0.46 W/(m K) along a, 0.49 along b and 0.40 along c. Tunnelling isn't calculated again for the mean values without four-phonon scattering and with one isotope of each element, but is held at 0.38 W/(m K).", "By the fitted force constants, the lowest optical mode at Γ is 21 cm⁻¹, with 77% of its kinetic energy on Tl (39% on Tl2 and 38% on Tl1) and 22% on F (14% on F3); and the lowest mode of the waves that double the cell, at q = (0, 0, 1/2), is 16 cm⁻¹, moving the atoms mostly along a, with 86% of its kinetic energy on Tl (52% on Tl2 and 34% on Tl1) and 13% on F. Under 40 cm⁻¹ the fit can be off by tens of cm⁻¹, and can hide a weak instability. A mode can be low because its atoms are heavy, so these shares needn't show which atom is held most loosely.", "At 300 K its phonons are strongly damped. Heat then also shifts their frequencies, which is left out, and can change the value by a third or more.", "A separate calculation of its harmonic spectrum, by frozen waves, found no imaginary mode at its own wavevectors."]}, "run_times": {"this_property": ["Drawing of randomly displaced supercells: 2 s on 4 vCPUs (Intel Xeon).", "r²SCAN single point, 50 runs: from 9 s (84 atoms, 3 k-points) to 46 s (140 atoms, 6 k-points) on 16 vCPUs (AMD EPYC), summing to 16 min.", "r²SCAN single point, 4 runs (84 atoms, 2 k-points): 26 to 34 s each on 4 vCPUs (AMD EPYC), summing to 2.1 min.", "r²SCAN DFPT permittivity and Born charges with their ground state (28 atoms, 24 k-points, further k-points of its own for the field's response): 19 s on 16 vCPUs (AMD EPYC).", "phono3py and FourPhonon, phonon Boltzmann transport with three-phonon scattering and randomly sampled four-phonon processes, after a fit of force constants to given forces (28 atoms, 175 three-phonon q-points): 4.9 min on 16 vCPUs (AMD EPYC).", "Together these used 5.8 vCPU-hours."]}}